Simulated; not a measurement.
{"formula": "Tl2AgCdBr5", "space_group": "Cmc2_1", "property": "orbital make-up of the electronic states", "method": {"name": "r²SCAN+rVV10, with Löwdin's projections of the states", "program": "our DFT code", "known_error": "In our tests on 61 crystals, our DFT code and VASP agreed within 0.05 eV on a centre and 1 point on a share nine times in ten, but another choice of orbitals often changes a share by 10 to 60% of itself, and typically moves a centre by 0.1 eV, or by 0.3 for an early metal's d and 0.7 for a metal's p."}, "notes": ["Our DFT code projects the states on free atoms' orbitals, made orthogonal by Löwdin's method, and our own script averages over energy, so counts and shares are approximate.", "A shell's centre is the mean energy of the middle 80% of its filled states, over all its element's atoms, and its marks are the means around their 10% and 90% points. Its count includes its share of the bonds, so a formally empty shell has one too.", "In our tests against measurement (in arXiv:1505.05245 and arXiv:2007.11150), r²SCAN put the d states of Zn and Cd 1.6 to 3.2 eV too high.", "Energies are from the valence-band top, and states are counted down to −12 eV, or −17 for Tl 6s, Tl 6p, Cd 4d and Br 4p. A shell may have gaps between its marks, so its centre is a mean and needn't be a level. Weight in a distant band can pull a mark far out, and the centre too.", "The shares of the highest filled and the lowest empty state are means over any states that are degenerate with them. Those within 0.3 eV can differ, since a flatter band nearby can outweigh that state.", "These states are calculated without spin–orbit coupling, which would split Br 4p and Tl 6p.", "The remaining notes are on the crystal's structure and ground state.", "r²SCAN+rVV10 puts Cu's and Ag's filled d levels too high, so such a compound's gap is typically 1 to 2 eV too narrow, and can close."], "caution": "Some of these results are doubtful; see the notes after them.", "structure": {"cell": {"a": 4.202, "b": 18.492, "c": 13.799}, "sites": [["Tl", "4a", 0, 0.1091, 0], ["Tl", "4a", 0, 0.1356, 0.3779], ["Ag", "4a", 0, 0.4797, 0.2394], ["Cd", "4a", 0, 0.2064, 0.674], ["Br", "4a", 0, 0.0585, 0.6348], ["Br", "4a", 0, 0.2847, 0.0371], ["Br", "4a", 0, 0.3108, 0.3086], ["Br", "4a", 0, 0.3558, 0.6859], ["Br", "4a", 0, 0.491, 0.9219]], "relaxed_in": "r²SCAN+rVV10", "starting_structure": "a calculated one from the Alexandria database"}, "values": {"filled_shells": {"Tl 6s": {"electrons_per_atom": 2.0, "centre_eV": -3.74, "lower_mark_eV": -5.2, "upper_mark_eV": -0.6}, "Tl 6p": {"electrons_per_atom": 0.9, "centre_eV": null, "lower_mark_eV": null, "upper_mark_eV": -1.4}, "Ag 4d": {"electrons_per_atom": 9.9, "centre_eV": -2.21, "lower_mark_eV": -3.6, "upper_mark_eV": -0.7}, "Cd 4d": {"electrons_per_atom": 10.0, "centre_eV": -7.99, "lower_mark_eV": -8.1, "upper_mark_eV": -7.9}, "Br 4p": {"electrons_per_atom": 5.5, "centre_eV": -2.24, "lower_mark_eV": -4.2, "upper_mark_eV": -0.7}}, "shares_within_0.3_eV_of_the_valence_band_top_percent": {"Br 4p": 60, "Ag 4d": 30, "Tl 6s": 8, "Tl 6p": 1, "the rest": 1}, "shares_within_0.3_eV_of_the_conduction_band_bottom_percent": {"Tl 6p": 22, "Br 4p": 20, "Tl 6s": 1, "Ag 4d": 1, "the rest": 56}, "shares_of_the_highest_filled_state_percent": {"Br 4p": 63, "Tl 6s": 30, "Ag 4d": 5, "Tl 6p": 1, "the rest": 1}, "shares_of_the_lowest_empty_state_percent": {"Tl 6p": 24, "Br 4p": 18, "Tl 6s": 1, "Ag 4d": 1, "the rest": 56}}, "ground_state": {"method": "r²SCAN+rVV10", "program": "our DFT code", "energy_above_hull_meV_per_atom": 24, "magnetic_order": "none"}, "notes_on_the_results": {"notes": ["Part of Tl 6p lies far down, among the s bands, which pull its lower mark down to −14.5 eV, and can pull its centre too, which comes out at −4.74 eV, so neither is given as a value.", "The rest of the states lies in shells that aren't named, such as most elements' outer s, or in no orbital, as between the atoms. At the conduction-band bottom it is so large that the named shells are a poor description. Most metals' empty p shells aren't projected on, so their neighbours' counts and shares take in part of that weight.", "The remaining notes are on the crystal's structure and ground state.", "The crystal's relaxation moved far from the starting structure."]}, "run_times": {"this_property": ["Our DFT code, r²SCAN+rVV10 single point with density of states (18 atoms, 108 k-points, 784-point k-mesh for the density of states): 6.6 min on 16 vCPUs (Intel Xeon)."]}}